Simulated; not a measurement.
{"material": "amorphous SiO₂/largely crystalline HfO₂ with an oxide layer of 75% Mo and 25% Sc", "family": "dipole layers between amorphous silica and largely crystalline hafnia", "design": {"dopant": "Sc", "codopant": "Mo", "share": 75}, "added_cations_1e14_per_cm2": {"Mo": 5.44, "Sc": 1.81}, "method": "Learned potentials made this structure. NEP89 quenched the two films, and PET-MAD relaxed them, and then, with every mass set to 25 u, melted the middle of the stack at 5000 K, held it at 3200 K for 4.5 ps, cooled it to 1400 K in 9 ps and then to 100 K, and relaxed it. r²SCAN at 500 eV (PAW, Γ point, dipole correction) then relaxed it for up to 12 steps, towards 0.12 eV/Å. Atoms tagged 0 stayed where the potentials put them, and those tagged 2 moved as one body. The undoped stacks' and crystalline oxides' values were calculated beforehand in the DFT code, with the same PAW files. A threshold shift is the vacuum step of a blank, which is the same stack with a layer of HfO₂, less this stack's.", "check_against_measurements": "This method missed its check: for six elements, differences between mean shifts were 0.32 V off, where 0.25 was allowed and predicting no change gives 0.44. That supports a large change's direction, and not its size. The other quantities are unchecked. No measured shift was compared for Mo. Measured with Sc alone, in other stacks: −0.05 V for a whole film of its oxide, with fixed charge taken out (Adachi et al., ECS Transactions 11(4), 157, 2007).", "limits": "There is no silicon channel, gate metal or fixed charge, and the layer was put at the interface by hand. The potentials have no explicit long-range electrostatics. PET-MAD's energies favour large dipoles more than r²SCAN's do, so it probably exaggerates differences between layers. The slab's free faces can set its gap. The melt's height is fixed by an assumed volume for each oxide, which the added thickness mostly repeats.", "note": "This is one small glass. Its step scatters from glass to glass by 0.6 to 1.2 V, depending on the layer, so only the mean of many is a prediction. A state's shares are as the DFT code divides it among the atoms, and another division would give other shares.", "zero_of_the_shifts": "The blank only adds HfO₂ to HfO₂, which should shift nothing, yet its vacuum step lies 0.26 ± 0.05 V from that of the stack with no layer, for an unknown cause. So the zero of these shifts is unsure by about that much, and those from the blank were mostly more negative than the measured ones. This layer's mean shift is negative from the blank and positive from the stack with no layer, so the calculation doesn't show which way it moves a threshold.", "threshold_shift_of_all_cells_V": {"mean": -0.142, "standard_error": 0.07, "cells": 127, "mean_from_the_stack_with_no_layer": 0.121}, "r2SCAN": {"vacuum_step_hafnia_less_silica_eV": -2.059, "slab_gap_eV": 1.872, "highest_filled_state_shares": {"Si": 0.0, "O": 0.95, "Hf": 0.03, "Mo": 0.0, "Sc": 0.02}, "lowest_empty_state_shares": {"Si": 0.0, "O": 0.34, "Hf": 0.05, "Mo": 0.62, "Sc": 0.0}, "threshold_shift_V": 0.365, "largest_force_left_eV_per_angstrom": 0.065, "dopants": {"Mo": {"effective_coordination_number": 3.97, "oxygen_bond_angstrom": 1.779, "share_of_its_oxygens_on_Si": 0.19, "share_of_its_oxygens_on_Hf": 0.42}, "Sc": {"effective_coordination_number": 4.63, "oxygen_bond_angstrom": 2.046, "share_of_its_oxygens_on_Si": 0.2, "share_of_its_oxygens_on_Hf": 0.4}}, "Si_O_Si_bridges": 44, "oxygens_on_one_Si": 8, "O_O_bonds": 0}, "structure_from_the_learned_potentials": {"cell_angstrom": [10.5, 10.5, 30.0], "elements": "Si O O O O O Si O O O O O Si Si O Si O O O Si O O O Si O Si Si Si O O Si Si O Si Si Si O O O Si Si O Si O O Si O O O O O Si O Si O O O O Si O Si O Si O O O O O O O O O O O O O O O Hf Hf O O O O O Hf Hf Hf Hf O O O O O O O Hf O Hf Hf O Hf O Hf Hf O O O O O Hf O O O O O O Hf O O O Hf O O Hf Hf O Hf O O Hf O Hf Hf O Hf O O O O O O Hf Hf O O O Mo O O Mo Sc Mo O O O O Mo O O Mo O Mo O O O Sc O O O O O O", "tags": "11011111001111111000010010000111011000100000100000101010101000101110011111122212122121211121221121222221222111211212211212111112221221221112221111111111111111111111111111111", "positions_angstrom": [[1.659, 2.876, 12.923], [5.244, 8.583, 11.69], [5.498, 1.942, 7.669], [8.672, 0.706, 12.337], [1.355, 4.478, 12.677], [3.677, 7.765, 9.806], [2.517, 6.776, 9.312], [6.619, 6.067, 15.015], [8.62, 5.064, 6.569], [3.021, 6.167, 7.875], [4.84, 3.384, 11.111], [10.202, 5.309, 10.785], [5.184, 7.67, 10.384], [1.028, 5.701, 11.627], [6.663, 9.858, 13.379], [8.327, 10.479, 16.641], [7.922, 5.749, 11.876], [2.45, 4.68, 5.666], [6.457, 4.384, 7.898], [3.416, 8.642, 6.13], [3.221, 0.674, 7.309], [8.246, 5.924, 9.121], [1.993, 8.897, 6.926], [6.089, 3.212, 6.847], [4.041, 9.532, 13.755], [8.752, 9.887, 7.191], [2.376, 6.126, 6.36], [6.188, 8.374, 7.681], [5.011, 3.895, 5.843], [3.849, 1.408, 9.73], [10.135, 8.428, 11.967], [4.116, 1.943, 11.228], [9.232, 0.253, 5.892], [8.855, 6.201, 10.592], [5.221, 9.832, 12.692], [0.744, 7.982, 7.453], [3.233, 3.182, 7.662], [9.786, 8.64, 7.364], [1.121, 7.569, 8.987], [7.53, 5.58, 7.685], [8.826, 3.444, 6.47], [0.48, 1.343, 7.509], [0.002, 1.269, 5.95], [3.533, 9.895, 5.1], [0.742, 7.218, 12.259], [3.462, 3.5, 6.062], [7.404, 2.807, 5.999], [4.726, 8.61, 7.063], [8.807, 0.345, 8.51], [3.287, 2.171, 5.155], [2.711, 6.359, 18.664], [3.953, 1.818, 8.211], [2.693, 2.266, 11.857], [2.821, 0.724, 5.703], [1.542, 9.796, 15.009], [9.991, 2.781, 5.542], [9.192, 3.387, 19.01], [9.069, 2.975, 8.012], [8.244, 10.141, 13.508], [6.768, 6.92, 7.263], [9.789, 1.638, 8.569], [0.836, 6.633, 6.522], [10.134, 0.928, 11.63], [7.237, 9.408, 7.017], [4.918, 0.784, 12.013], [2.245, 5.752, 10.541], [0.353, 1.955, 12.678], [3.229, 7.18, 5.449], [1.272, 0.677, 5.188], [8.39, 0.174, 15.026], [9.199, 7.787, 10.786], [6.147, 8.401, 9.292], [4.843, 3.326, 15.622], [8.965, 5.254, 21.061], [6.414, 8.934, 21.061], [10.087, 5.427, 24.851], [2.03, 5.433, 24.89], [7.598, 3.685, 23.082], [9.65, 2.99, 16.8], [0.882, 0.177, 24.471], [8.643, 7.266, 19.362], [10.124, 3.676, 22.894], [2.031, 8.926, 24.89], [8.175, 1.507, 17.331], [4.831, 5.439, 24.832], [0.038, 10.489, 20.709], [3.462, 8.932, 23.356], [7.717, 1.852, 19.52], [10.314, 3.536, 20.765], [3.799, 8.965, 21.245], [4.833, 1.938, 24.834], [5.34, 8.264, 18.888], [10.124, 7.179, 22.894], [4.872, 7.184, 22.874], [8.901, 0.121, 19.53], [3.664, 1.812, 21.208], [8.715, 5.434, 23.378], [8.788, 3.639, 15.184], [8.714, 1.935, 23.378], [0.882, 7.179, 24.473], [7.6, 7.186, 23.083], [6.123, 0.187, 24.466], [4.831, 8.936, 24.83], [2.481, 1.843, 19.469], [0.883, 3.678, 24.473], [2.344, 0.179, 23.072], [4.872, 3.682, 22.878], [0.899, 8.693, 20.532], [1.152, 0.412, 18.985], [3.695, 5.602, 21.18], [6.124, 3.686, 24.465], [9.59, 9.622, 17.134], [8.902, 2.086, 21.223], [7.271, 5.436, 24.895], [2.622, 7.288, 14.861], [2.346, 3.682, 23.076], [10.087, 8.935, 24.85], [4.976, 9.807, 17.625], [6.222, 5.672, 20.587], [2.033, 1.928, 24.89], [3.908, 0.412, 19.042], [6.124, 7.186, 24.462], [4.256, 5.649, 16.511], [0.642, 7.317, 17.037], [5.066, 7.472, 20.75], [7.859, 5.278, 19.221], [0.353, 1.562, 16.473], [3.463, 1.931, 23.358], [7.274, 1.938, 24.9], [7.596, 0.188, 23.084], [5.344, 3.77, 20.759], [7.271, 8.938, 24.896], [3.462, 5.434, 23.358], [5.009, 0.214, 20.785], [2.343, 7.182, 23.071], [8.714, 8.937, 23.377], [1.352, 3.689, 19.268], [2.966, 9.264, 17.065], [6.655, 3.605, 19.17], [4.871, 0.185, 22.877], [10.091, 1.928, 24.847], [10.122, 0.175, 22.891], [10.124, 7.268, 20.809], [7.635, 9.055, 19.433], [2.357, 2.597, 14.387], [0.993, 1.859, 20.999], [5.574, 6.11, 10.673], [3.578, 2.241, 15.787], [4.435, 0.658, 15.965], [6.237, 1.952, 21.019], [6.349, 4.466, 11.384], [0.914, 10.254, 17.041], [3.03, 8.886, 15.198], [9.024, 5.365, 17.46], [6.534, 4.014, 13.073], [0.261, 9.891, 11.516], [6.351, 0.267, 19.178], [5.638, 6.589, 16.4], [0.773, 4.471, 16.388], [6.611, 6.207, 17.844], [10.33, 5.98, 16.348], [3.805, 3.743, 19.472], [2.494, 5.134, 19.779], [9.162, 8.805, 13.234], [7.088, 9.552, 17.218], [8.98, 8.911, 21.29], [8.078, 5.041, 14.055], [0.993, 5.573, 20.804], [10.189, 1.665, 10.158], [2.858, 2.392, 17.384], [7.428, 3.551, 10.48], [9.619, 6.304, 14.744], [5.026, 8.311, 16.054]]}, "structure_after_r2SCAN": {"cell_angstrom": [10.5, 10.5, 30.0], "elements": "Si O O O O O Si O O O O O Si Si O Si O O O Si O O O Si O Si Si Si O O Si Si O Si Si Si O O O Si Si O Si O O Si O O O O O Si O Si O O O O Si O Si O Si O O O O O O O O O O O O O O O Hf Hf O O O O O Hf Hf Hf Hf O O O O O O O Hf O Hf Hf O Hf O Hf Hf O O O O O Hf O O O O O O Hf O O O Hf O O Hf Hf O Hf O O Hf O Hf Hf O Hf O O O O O O Hf Hf O O O Mo O O Mo Sc Mo O O O O Mo O O Mo O Mo O O O Sc O O O O O O", "tags": "11011111001111111000010010000111011000100000100000101010101000101110011111122212122121211121221121222221222111211212211212111112221221221112221111111111111111111111111111111", "positions_angstrom": [[1.685, 3.08, 12.834], [5.159, 8.776, 11.644], [5.498, 1.942, 7.669], [8.697, 0.888, 12.238], [1.306, 4.658, 12.663], [3.658, 7.871, 9.75], [2.531, 6.829, 9.291], [6.481, 6.474, 14.787], [8.62, 5.064, 6.569], [3.021, 6.167, 7.875], [4.908, 3.491, 10.795], [10.203, 5.464, 10.749], [5.148, 7.814, 10.364], [1.018, 5.864, 11.595], [6.654, 10.026, 13.293], [8.226, 10.89, 16.485], [7.892, 5.951, 11.811], [2.45, 4.68, 5.666], [6.457, 4.384, 7.898], [3.416, 8.642, 6.13], [3.221, 0.674, 7.309], [8.243, 5.986, 9.101], [1.993, 8.897, 6.926], [6.089, 3.212, 6.847], [3.963, 9.904, 13.625], [8.752, 9.887, 7.191], [2.376, 6.126, 6.36], [6.188, 8.374, 7.681], [5.011, 3.895, 5.843], [3.786, 1.394, 9.72], [10.129, 8.581, 11.904], [4.141, 2.107, 11.117], [9.232, 0.253, 5.892], [8.859, 6.347, 10.546], [5.213, 10.061, 12.602], [0.744, 7.982, 7.453], [3.233, 3.182, 7.662], [9.786, 8.64, 7.364], [1.116, 7.585, 8.985], [7.53, 5.58, 7.685], [8.826, 3.444, 6.47], [0.48, 1.343, 7.509], [0.002, 1.269, 5.95], [3.533, 9.895, 5.1], [0.738, 7.383, 12.206], [3.462, 3.5, 6.062], [7.404, 2.807, 5.999], [4.726, 8.61, 7.063], [8.807, 0.345, 8.51], [3.287, 2.171, 5.155], [2.58, 6.865, 18.391], [3.953, 1.818, 8.211], [2.772, 2.559, 11.781], [2.821, 0.724, 5.703], [1.362, 10.133, 14.788], [9.991, 2.781, 5.542], [9.081, 3.908, 18.736], [9.069, 2.975, 8.012], [8.232, 10.336, 13.396], [6.768, 6.92, 7.263], [9.789, 1.638, 8.569], [0.836, 6.633, 6.522], [10.188, 1.058, 11.592], [7.237, 9.408, 7.017], [5.005, 1.036, 11.95], [2.27, 5.85, 10.556], [0.445, 2.069, 12.624], [3.229, 7.18, 5.449], [1.272, 0.677, 5.188], [8.392, 0.46, 14.877], [9.207, 7.935, 10.713], [6.157, 8.482, 9.286], [4.95, 3.764, 15.529], [8.866, 5.786, 20.806], [6.309, 9.464, 20.829], [9.972, 5.974, 24.608], [1.914, 5.98, 24.648], [7.482, 4.232, 22.84], [9.582, 3.381, 16.587], [0.766, 0.724, 24.228], [8.48, 7.778, 19.143], [10.009, 4.224, 22.651], [1.916, 9.473, 24.648], [8.068, 1.935, 17.112], [4.716, 5.986, 24.589], [-0.057, 10.996, 20.474], [3.347, 9.479, 23.113], [7.582, 2.381, 19.286], [10.194, 4.064, 20.514], [3.692, 9.501, 21.019], [4.718, 2.485, 24.591], [5.212, 8.754, 18.692], [10.008, 7.726, 22.652], [4.757, 7.731, 22.631], [8.772, 0.683, 19.38], [3.554, 2.367, 20.967], [8.6, 5.982, 23.136], [8.686, 3.992, 14.998], [8.599, 2.482, 23.135], [0.767, 7.726, 24.23], [7.485, 7.734, 22.84], [6.007, 0.734, 24.223], [4.716, 9.483, 24.587], [2.369, 2.351, 19.242], [0.768, 4.225, 24.23], [2.228, 0.726, 22.83], [4.756, 4.229, 22.635], [0.78, 9.189, 20.261], [1.039, 0.923, 18.758], [3.567, 6.14, 20.937], [6.009, 4.233, 24.222], [9.448, 10.06, 17.122], [8.759, 2.683, 20.989], [7.156, 5.984, 24.652], [2.51, 7.664, 14.656], [2.231, 4.229, 22.833], [9.972, 9.482, 24.607], [4.85, 10.259, 17.424], [6.107, 6.19, 20.378], [1.918, 2.475, 24.647], [3.783, 0.895, 18.832], [6.009, 7.733, 24.22], [4.05, 6.032, 16.167], [0.496, 7.804, 16.68], [4.96, 7.99, 20.525], [7.712, 5.804, 18.966], [0.268, 1.945, 16.25], [3.348, 2.478, 23.116], [7.159, 2.485, 24.658], [7.481, 0.735, 22.841], [5.213, 4.292, 20.519], [7.156, 9.485, 24.653], [3.347, 5.981, 23.115], [4.898, 0.731, 20.548], [2.228, 7.729, 22.828], [8.599, 9.484, 23.134], [1.242, 4.201, 19.027], [2.831, 9.758, 16.839], [6.526, 4.127, 18.946], [4.755, 0.732, 22.634], [9.976, 2.476, 24.604], [10.007, 0.722, 22.648], [9.99, 7.784, 20.566], [7.545, 9.59, 19.201], [2.421, 2.884, 14.286], [0.867, 2.382, 20.767], [5.543, 6.26, 10.653], [3.664, 2.693, 15.656], [4.495, 1.108, 15.8], [6.113, 2.475, 20.781], [6.338, 4.598, 11.258], [0.792, 10.647, 16.842], [2.873, 9.268, 14.995], [8.81, 5.963, 17.187], [6.39, 4.246, 12.967], [0.298, 10.024, 11.48], [6.231, 0.781, 18.936], [5.442, 6.967, 16.141], [0.606, 4.903, 16.268], [6.337, 6.619, 17.641], [10.175, 6.42, 16.091], [3.697, 4.296, 19.214], [2.375, 5.655, 19.53], [9.134, 8.993, 13.146], [6.959, 9.987, 17.026], [8.882, 9.434, 21.053], [7.928, 5.376, 13.884], [0.894, 6.11, 20.57], [10.239, 1.757, 10.122], [2.838, 2.856, 17.199], [7.551, 3.704, 10.512], [9.526, 6.608, 14.449], [4.862, 8.703, 15.883]]}, "run_times": ["melt and quench of 2 cells with the learned potential PET-MAD, 64 runs (173 atoms): 3,276 to 6,754 s each on 4 vCPUs (AMD EPYC).", "r²SCAN relaxation, 128 runs (173 atoms): 110 to 1,056 s each on 16 vCPUs (AMD EPYC, Intel Xeon).", "HSE06 single point, 4 runs (173 atoms): 512 to 878 s each on 16 vCPUs (AMD EPYC, Intel Xeon)."]}